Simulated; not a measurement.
{"material": "amorphous B₀.₉Al₀.₁O₁.₅ on Si", "family": "amorphous insulators on silicon, germanium and other cubic channels", "design": {"channel": "Si", "host": "B", "guest": "Al", "share": 0.1, "nitrogen": 0}, "what": "band alignment of amorphous B₀.₉Al₀.₁O₁.₅ and Si(001), as the mean of 10 stacks", "method": "A stack is periodic, with two abrupt interfaces on Si(001), and has no native oxide, interlayer, hydrogen or fixed charge. The insulator has just enough extra anions to take the electrons of the faces' cut bonds. The insulator was melted and quenched between the faces by the learned potential PET-MAD, with every mass set to 25 u, under restraints that keep the channel whole, its back bonds free of anions, the anions apart and the film unpolarised. Then r²SCAN relaxed it for up to about eight steps at one k-point, with the channel's inner planes held, and lined up the two sides by the potentials at their atoms. The insulator's edges are medians over 6 cells of the glass alone, which PET-MAD quenched and r²SCAN relaxed. They are from PBE0 with 1/ε∞ of exact exchange, in one snapshot of PET-MAD's zero-point and 300 K vibrations. The channel's edges are HSE06's at r²SCAN's lattice, with the valence edge raised as spin–orbit coupling raises r²SCAN's. The code is our DFT code, but for the channel's lattice and spin–orbit shift and the glass's ε∞, which are VASP's. The optical permittivity is from r²SCAN in VASP.", "check_against_measurements": {"summary": "This method failed its check, against internal photoemission from one group on 12 channels and photoemission from seven groups on silicon. Between channels, a change in the insulator's conduction edge over the channel's valence edge was 0.68 eV off (root mean square), where 0.5 was allowed and predicting no change gives 0.70. A change of insulator was 0.69 eV off for electrons, against 0.64, and 0.87 for holes, against 0.92. Without silica, both were about twice as far off as predicting no change. Against internal photoemission, the conduction edges of insulators other than silica lay 0.5 eV too low on silicon, on average, and 0.5 eV too high on germanium. Barriers for holes were 0.7 eV too high on average, and Al₂O₃'s and HfO₂'s on silicon 0.9 to 2.3 eV too high. Nine of the alloy channels weren't compared, SiGe among them. The channel's gap, which the barrier for electrons subtracts, is unchecked, as are the density, the permittivity and the bonds.", "properties": {}}, "caveats": ["The potential feels no long-range field, and it sets where the ions near the interface end up, and so the interface's dipole. Melting eight pairs again in r²SCAN moved their mean barriers by up to 0.7 eV, and the standard errors leave that out.", "A stack has a gap if r²SCAN gives it over 0.3 eV at its one k-point. The others are averaged in, and the mean is unsound if they are the majority.", "By our own rule, a cell is partly crystallised if its cations' strongest Bragg peak is over half a perfect crystal's. Glassy ones have 0.15 to 0.4 of it, and some lie between.", "The hybrid's gaps of these glasses can miss those of real films by about 2 eV either way. Silica's is 9.9 eV against a measured 8.9 (Afanas'ev and Stesmans, 2000)."], "percent_of_stacks_with_a_gap": 90.0, "channel_gap_ev": 1.117, "values": {"electron_barrier_ev": 2.492, "hole_barrier_ev": 6.423, "insulator_gap_ev": 10.032, "density_g_cm3": 1.621, "optical_permittivity": 1.967}, "standard_errors_of_sampling": {"electron_barrier_ev": 0.254, "hole_barrier_ev": 0.319, "insulator_gap_ev": 0.179, "density_g_cm3": 0.038, "optical_permittivity": 0.021}, "standard_deviation_between_stacks_ev": 0.789, "with_the_glass_edges_from": {"r2scan": {"electron_barrier_ev": 1.4, "hole_barrier_ev": 3.606}, "hse06": {"electron_barrier_ev": 1.569, "hole_barrier_ev": 4.514}, "dielectric_dependent_pbe0_at_rest": {"electron_barrier_ev": 2.694, "hole_barrier_ev": 6.742}}, "partly_crystallised_but_counted_with_the_rest": {"stacks": "0 of 10", "cells_of_the_glass": "0 of 6"}, "definitions": "The barrier for holes is the channel's valence edge less the insulator's, and that for electrons is the insulator's conduction edge less the channel's. By our own rule, the glass's valence edge passes over one filled level for every 20 anions, which in oxides usually puts it 0.2 to 0.7 eV under the highest, and with nitrogen can put it further. Its conduction edge passes over up to as many empty levels that are spread over fewer than ten atoms.", "run_times": ["r²SCAN and HSE06 on the channel's crystal in our DFT code (8 atoms): 26 s on 16 vCPUs (Intel Xeon).", "melt, quench and vibrations of the glass with PET-MAD, 6 runs (130 atoms): 1,109 to 1,446 s each on 4 vCPUs (Intel Xeon).", "r²SCAN relaxation of the glass in our DFT code, 6 runs (130 atoms): 233 to 2,054 s each on 16 vCPUs (AMD EPYC, Intel Xeon).", "levels of the glass in our DFT code, once with HSE06 and twice with dielectric-dependent PBE0, 6 runs (130 atoms): 219 to 491 s each on 16 vCPUs (AMD EPYC, Intel Xeon).", "melt and quench of the insulator on the channel with PET-MAD, 10 runs (249 atoms): 876 to 1,193 s each on 16 vCPUs (AMD EPYC, Intel Xeon).", "r²SCAN relaxation of the stack in our DFT code, 10 runs (249 atoms): 139 to 665 s each on 16 vCPUs (AMD EPYC, Intel Xeon)."]}